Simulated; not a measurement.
{"formula": "Ni2Sb3As", "space_group": "Pm", "property": "optical response and colour of a metal", "method": {"name": "r²SCAN", "program": "dft", "known_error": "In our tests on 21 metals, its reflectance near 633 nm missed the measured one by 4 percentage points in the median, but by 19 to 28 in copper, TiN and AuAl₂, and in an earlier test by 38 in VN."}, "notes": ["The spectrum is that of independent particles, without local fields or spin–orbit coupling. The free electrons' damping isn't calculated, but taken as 0.1 eV. The transitions between bands are smeared by 0.1 eV, and their lifetimes, which would smooth peaks and dips, are left out.", "A reflectance is a flat surface's at normal incidence, and the colour is that of its mirror reflection in daylight. They and ε are means over polarisations. The film is free-standing and has that mean ε, and the sunlight is AM1.5G. The sphere is far smaller than the wavelength, and a value for a range is a mean over photon energy.", "The lowest plasmon is taken as the first energy at which ε₁ rises through zero with an ε₂ under 2, or under 5 if that zero is sharp. The strongest peak of energy loss can lie far higher. Over 8 eV ε₁ often grazes zero, so the plasmon can be many eV wide, and another zero could have counted. Its energy hasn't been tested against measurement."], "values": {"unscreened_plasma_energy_of_free_electrons_eV": 4.56, "least_unscreened_plasma_energy_over_polarisations_eV": 3.98, "polarisation_of_plasmon_and_onset": "in the direction in which the crystal conducts best", "lowest_plasmon_eV": 17.71, "interband_onset_eV": null, "reflectance_percent": {"450 nm": 62, "550 nm": 62, "633 nm": 61, "650 nm": 61}, "permittivity_at_633_nm": {"ε1": 3.8, "ε2": 36}, "interband_ε2": {"0.5 eV": 36, "0.75 eV": 26, "1 eV": 24, "1.25 eV": 24, "1.5 eV": 29, "2 eV": 35, "3 eV": 20, "5 eV": 6.9}, "colour_CIELAB": {"L*": 83, "a*": -1, "b*": 0, "C*": 1}, "sunlight_absorbed_by_an_opaque_piece_percent": 40, "daylight_through_a_10_nm_film_percent": 13, "width_of_hyperbolic_range_eV": 0.0, "absorption_of_a_small_sphere_in_water_um2_per_um3": {"400 to 700 nm": 9.9, "700 to 1350 nm": 3.9}, "mean_interband_ε2_from_800_to_2500_nm": 27}, "structure": {"cell": {"a": 5.061, "b": 3.808, "c": 6.193, "beta": 91.3}, "sites": [["Ni", "1a", 0, 0, 0], ["Ni", "1b", 0.4735, 0.5, 0.4818], ["Sb", "1a", 0.2005, 0, 0.6338], ["Sb", "1a", 0.7571, 0, 0.3466], ["Sb", "1b", 0.6925, 0.5, 0.8636], ["As", "1b", 0.2665, 0.5, 0.129]], "relaxed_in": "r²SCAN", "starting_structure": "a calculated one from the Open Quantum Materials Database"}, "ground_state": {"method": "r²SCAN", "program": "dft", "energy_above_hull_meV_per_atom": 21, "magnetic_order": "none"}, "notes_on_the_results": {"notes": ["The free electrons' plasma energy is 4.56 eV (5.2 along b, 4.4 at 36° from a and 4.0 at 35° from c). The plasmon is given for light polarised in the direction in which the crystal conducts best. That polarisation's ε₁ first rises through zero at 1.01 eV, but with an ε₂ of 20 that is too damped to count as a plasmon. The lowest zero that is sharp, or has little loss, is the plasmon at 17.71 eV.", "Up to 8 eV, the mean ε₂ of the transitions between bands has a local peak of 37 at 1.8 eV. For light polarised in the direction in which the crystal conducts best, the ε₂ of the transitions between bands is already over 1 at 0.3 eV, the lowest energy that is looked at, so no onset is given. A clear window, in which it stays under 1 just above the plasmon, is looked for only where the plasmon lies under 5 eV.", "The absorption of a small sphere of it in water has no strong, clear peak between 0.5 and 5 eV, but rises to 73 μm² per μm³ by 5 eV. The sphere's plasmon needs ε₁ near −3.5 and a small ε₂.", "From 0.74 eV to 1.01 eV, ε₁ is negative for one polarisation and positive for another, and that is the widest of several such stretches. But to count as hyperbolic it has to be larger in size than ε₂ in both, and no such range is 0.05 eV wide. Within that stretch it comes nearest at 0.90 eV, where ε is −8.4 + 21i along b and 11 + 29i at 22° from c."]}, "run_times": {"this_property": ["r²SCAN single point with independent-particle optics (6 atoms, 480 k-points, 240-point k-mesh for the optics, 95 bands, k·p interpolation between the k-points): 82 s on 4 vCPUs (AMD EPYC)."]}}